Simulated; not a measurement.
{"formula": "Ba12FeSi3S20", "space_group": "Pm", "property": "surface energy and band edges", "of": {"face": "(0 0 1)", "terminations": ["Fe, with 2 S at 0.46 Å beneath it as cut", "2 Ba, with S at 0.56 Å, S at 0.67 Å and 2 S at 1.09 Å beneath it as cut"]}, "method": {"name": "r²SCAN+rVV10 on a slab", "program": "dft"}, "notes": ["The cut breaks 16.0 Ba–S (3.06 to 3.72 Å) and 1.2 Fe–S (2.22 Å) bonds per nm², for the two new faces together.", "The slab's two sides differ, so its energy and stress are their means, and any pair of numbers is in the order of the terminations.", "The slab is bare and stoichiometric. A learned potential (PET-OMat) chose its cut.", "The remaining notes are on the crystal's structure and ground state.", "Without a U, the gap in r²SCAN+rVV10 of a compound with moments on an open d shell can be several times too narrow.", "r²SCAN+rVV10 can choose the wrong magnetic order, or give one to a crystal that really has none."], "caution": "Some of these results are doubtful; see the notes after them.", "structure": {"cell": {"a": 8.536, "b": 9.531, "c": 11.88, "beta": 91.11}, "sites": [["Ba", "1a", 0, 0, 0], ["Ba", "1a", 0.2923, 0, 0.4903], ["Ba", "1b", 0.4936, 0.5, 0.4511], ["Ba", "1b", 0.7765, 0.5, 0.9513], ["Ba", "2c", 0.3134, 0.273, 0.792], ["Ba", "2c", 0.4733, 0.2294, 0.1582], ["Ba", "2c", 0.8011, 0.2374, 0.6514], ["Ba", "2c", 0.9656, 0.2696, 0.2947], ["Fe", "1a", 0.7049, 0, 0.3831], ["Si", "1a", 0.5808, 0, 0.8753], ["Si", "1b", 0.0811, 0.5, 0.5718], ["Si", "1b", 0.1962, 0.5, 0.0706], ["S", "1a", 0.0641, 0, 0.7252], ["S", "1a", 0.2095, 0, 0.2382], ["S", "1a", 0.3691, 0, 0.9643], ["S", "1a", 0.5362, 0, 0.6989], ["S", "1a", 0.7581, 0, 0.2007], ["S", "1a", 0.9223, 0, 0.4865], ["S", "1b", 0.0383, 0.5, 0.748], ["S", "1b", 0.2398, 0.5, 0.2472], ["S", "1b", 0.406, 0.5, 0.9804], ["S", "1b", 0.5672, 0.5, 0.71], ["S", "1b", 0.7101, 0.5, 0.2058], ["S", "1b", 0.8693, 0.5, 0.4785], ["S", "2c", 0.0756, 0.3143, 0.0275], ["S", "2c", 0.2007, 0.3142, 0.5308], ["S", "2c", 0.5799, 0.1952, 0.4217], ["S", "2c", 0.7019, 0.1852, 0.918]], "relaxed_in": "r²SCAN+rVV10", "starting_structure": "a calculated one from the Materials Project", "slab": {"atoms": 144, "thickness_A": 23.8, "surface_cell": {"a": 8.54, "b": 19.06, "gamma": 90.0}}}, "values": {"mean_surface_energy_J_per_m2": null, "ionisation_energy_eV": null, "electron_affinity_eV": null}, "ground_state": {"method": "r²SCAN+rVV10", "program": "dft", "energy_above_hull_meV_per_atom": 4, "magnetic_order": "antiferromagnetic"}, "notes_on_the_results": {"notes": ["As cut, the slab seems to have an electric field inside, from a polar cut or from charge that passes between its sides, and it wasn't relaxed. Another termination of this face needn't have one. Such a field tilts a slab's levels, and makes its energy depend on its thickness. So its figures are unreliable, and none is given as a value."], "on_the_method": {"known_error": "None applies, since it gives no value."}}, "run_times": {"this_property": ["The learned potential PET-OMat, first guess at the structure, which DFT may not use (72 atoms): 14 s on 4 vCPUs (AMD EPYC).", "The learned potential PET-OMat, screening and relaxations of candidate slabs, 8 runs: from 12 s (at most 96 atoms) to 8.9 min (at most 200 atoms, 8 faces) on 16 vCPUs, summing to 19 min.", "r²SCAN+rVV10 single point, 21 runs (spin-polarised): from 7.3 min (216 atoms, 6 k-points, cell with vacuum) to 74 min (216 atoms, 21 k-points, cell with vacuum) on 32 vCPUs, summing to 7.4 h.", "r²SCAN+rVV10 single point, 16 runs (spin-polarised): from 69 s (72 atoms, 24 k-points) to 21 min (144 atoms, 12 k-points, cell with vacuum) on 16 vCPUs, summing to 89 min.", "r²SCAN+rVV10 relaxation in a fixed cell, 3 runs (spin-polarised, cell with vacuum): from 5.7 min (72 atoms, 6 k-points, 6 steps) to 7.2 min (144 atoms, 6 k-points, 6 steps) on 16 vCPUs, summing to 19 min.", "r²SCAN+rVV10 relaxation in a fixed cell, 8 runs (spin-polarised, cell with vacuum): from 3.8 min (144 atoms, 4 k-points, 6 steps) to 46 min (216 atoms, 10 k-points, 6 steps) on 32 vCPUs, summing to 2.0 h.", "r²SCAN+rVV10 single point with band energies, 3 runs (spin-polarised): from 21 s (72 atoms, 4 k-points, bands at 1 k-point) to 29 min (144 atoms, 12 k-points, bands at 17 k-points, cell with vacuum) on 16 vCPUs, summing to 30 min.", "r²SCAN+rVV10 single point with band energies, 2 runs (216 atoms, 15 k-points, bands at 9 k-points, spin-polarised, cell with vacuum): 29 to 51 min each on 32 vCPUs (Intel Xeon).", "HSE06 single point with band energies, 2 runs (72 atoms, 4 k-points, bands at 3 k-points, spin-polarised): 3.2 to 3.4 min each on 32 vCPUs (AMD EPYC).", "PBEsol+U single point, 4 runs (72 atoms, 2 k-points, spin-polarised): 44 to 68 s each on 4 vCPUs (AMD EPYC), summing to 3.6 min.", "PBEsol+U search for the lowest filling of the orbitals (72 atoms, 2 k-points, spin-polarised, light settings): 2.0 min on 4 vCPUs (AMD EPYC).", "HSE06 single point (72 atoms, 4 k-points, spin-polarised, cell with vacuum): 15 min on 16 vCPUs (Intel Xeon).", "HSE06 single point, out of memory, 3 runs (144 atoms, spin-polarised, cell with vacuum): from 22 s (3 k-points) to 90 s (4 k-points) on 16 vCPUs, summing to 2.8 min.", "Together these used 393 vCPU-hours.", "These runs were for 9 cuts of its faces together."]}}